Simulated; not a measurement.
{"material": "amorphous Sb₂₉Ge₂₀Si₂₀Te₃₁", "nominal_atomic_percent": {"Ge": 20.0, "Sb": 29.0, "Si": 20.0, "Te": 31.0}, "how_its_cells_were_made": "A learned potential (a NEP) cooled 6 melts of about 99 atoms (starting temperature 1200 K) at 0.7 K/ps, under 0.3 GPa, and another, PET-MAD, annealed them. VASP, in r²SCAN+rVV10 without spin, then relaxed each glass's atoms and volume at 0 K. The melts were cooled under a load, which was chosen to bring six trial glasses near their measured densities. So fast a quench leaves more disorder than a real glass has, and the composition may really crystallise or unmix.", "cell": "Number 6 of 6. One cell's values scatter about the glass's.", "atoms_in_the_cell": {"Ge": 20, "Sb": 28, "Si": 20, "Te": 30}, "structure": {"method": "A learned potential's quench, last relaxed in r²SCAN+rVV10 by our DFT code.", "cubic_cell_side_angstrom": 14.473, "positions_angstrom": {"Ge": [[12.06, 0.72, 3.59], [6.38, 12.9, 8.56], [1.74, 2.98, 2.75], [2.32, 8.03, 5.6], [8.16, 9.66, 14.39], [9.58, 6.79, 13.2], [3.17, 6.46, 11.68], [6.93, 2.12, 8.39], [13.5, 11.49, 4.37], [9.22, 4.63, 7.14], [11.89, 9.77, 12.92], [4.74, 8.47, 11.57], [6.58, 2.22, 5.87], [14.09, 0.91, 4.98], [1.46, 0.61, 3.38], [9.13, 0.98, 8.13], [12.61, 3.12, 7.67], [7.5, 12.54, 10.67], [8.27, 5.32, 3.67], [3.87, 0.25, 3.85]], "Sb": [[12.78, 7.34, 7.1], [1.98, 2.36, 9.28], [11.5, 12.69, 2.72], [12.16, 3.36, 11.66], [5.26, 12.6, 4.82], [10.1, 6.75, 10.02], [5.73, 8.47, 14.16], [5.63, 10.61, 2.81], [7.41, 3.99, 1.49], [4.86, 7.44, 2.53], [4.89, 4.47, 2.7], [4.76, 0.54, 11.56], [2.13, 8.62, 2.1], [8.26, 7.89, 3.04], [14.13, 5.84, 14.26], [3.42, 3.13, 0.67], [12.64, 9.18, 9.38], [0.45, 3.74, 12.51], [0.94, 5.68, 10.36], [14.09, 3.52, 5.46], [0.74, 10.28, 8.51], [13.86, 4.04, 2.13], [5.44, 12.24, 12.31], [2.55, 4.01, 5.12], [5.14, 5.23, 7.07], [8.55, 4.26, 9.72], [12.48, 5.23, 9.4], [7.97, 1.26, 3.74]], "Si": [[9.62, 7.97, 0.84], [3.42, 0.88, 7.57], [9.17, 11.63, 3.45], [8.88, 14.24, 11.64], [9.72, 9.5, 4.52], [7.78, 11.35, 1.57], [9.53, 12.85, 13.42], [11.52, 13.22, 0.07], [13.13, 1.57, 1.59], [10.33, 2.12, 4.51], [7.82, 13.26, 4.6], [4.17, 10.68, 10.63], [14.3, 14.06, 6.94], [10.44, 2.53, 6.8], [6.25, 5.43, 9.46], [7.26, 4.51, 5.75], [4.17, 1.92, 5.57], [9.59, 10.63, 12.75], [10.21, 6.88, 7.42], [5.27, 0.5, 8.95]], "Te": [[4.6, 4.26, 11.04], [9.15, 10.58, 10.29], [2.15, 10.35, 4.46], [13.85, 1.11, 8.99], [6.79, 7.8, 10.14], [4.86, 10.78, 8.18], [11.35, 1.26, 14.33], [0.76, 6.65, 4.07], [12.57, 12.24, 6.85], [2.16, 13.15, 7.24], [10.75, 4.55, 3.77], [8.63, 12.99, 7.03], [12.24, 9.03, 4.55], [13.71, 7.7, 11.61], [1.9, 0.26, 11.15], [11.16, 4.77, 13.96], [7.12, 5.76, 13.71], [7.67, 13.61, 0.47], [3.77, 10.84, 0.73], [2.2, 7.88, 8.21], [1.69, 10.79, 11.1], [4.73, 0.72, 1.43], [4.95, 7.69, 5.52], [11.91, 9.05, 1.06], [13.25, 12.08, 13.15], [0.45, 14.28, 1.13], [2.64, 6.29, 14.26], [7.66, 1.76, 12.34], [8.76, 8.94, 6.82], [10.73, 0.06, 9.99]]}}, "density": {"method": "The volume that VASP's r²SCAN+rVV10 gave after the learned potential's quench.", "known_error": "It was about 4% under the measured density in 32 chalcogenide glasses and films.", "g_per_cm3": 5.07}, "thermal_conductivity": {"method": "Calculated by the harmonic theory of Allen and Feldman, in r²SCAN+rVV10 without spin, by our plane-wave PAW DFT code. That relaxed the cell's atoms again at its volume, to 0.003 eV/Å, and found its force constants by perturbation theory, at 300 eV and Γ. They were interpolated to 4×4×4 wavevectors. The long-ranged forces of the Born charges are left out in this cell, where the filled and empty levels at that k-point, which may be a defect's, lie within 0.5 eV, and the levels there are smeared by 0.05 eV. A mode's diffusivity sums its couplings to the others by the heat flux, and we gave that sum's delta function a Gaussian's standard deviation of 0.4 meV, which is four spacings of the lower half of the modes. The modes have Bose–Einstein statistics, and the structure is frozen at every temperature. Anharmonicity, the long free paths of sound waves, any electrons' heat and a film's interfaces are left out.", "known_error": "It usually reads low, and it failed its check on changes. For about 35 chalcogenide glasses and films at room temperature, it gave a median of about 0.75 of the measured value, and 0.6 to 1.15 for eight in ten. Most bulk selenides read about 0.7, as did Ge₂Sb₂Te₅, the best-measured film, while one laboratory's films and two Te-rich glasses mostly read high. It followed the changes among bulk Ge–Ga–Se glasses, but among like tellurides it did worse than assuming none. Other temperatures are unchecked, and many such glasses soften or crystallise below 600 K.", "at_300_k_w_per_m_k": 0.144, "along_x_y_and_z_at_300_k_w_per_m_k": [0.157, 0.144, 0.132], "by_temperature_w_per_m_k": {"100 K": 0.133, "150 K": 0.139, "200 K": 0.142, "250 K": 0.143, "300 K": 0.144, "400 K": 0.145, "500 K": 0.145, "600 K": 0.146}}, "run_times": ["r²SCAN+rVV10 relaxation, perturbation theory and Allen–Feldman sums in our DFT code (98 atoms): 1,055 s on 16 vCPUs (AMD EPYC)."]}